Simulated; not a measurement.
{"series": "The residual resistivity of carbides with B on sites of C, about 12 for each 100 of all the crystal's sites", "what_changes": "the host", "about": "These values are gathered from the members' own records, and the series may have further members that aren't given here. A pair of members is compared in the methods that have both. The methods disagree on it if two put it in opposite orders, each by more than any stated margin, and it's otherwise too close to tell if one is within that margin. Signs are counted likewise. A percentage is null where the mean size is within the margin. Agreement between methods doesn't show that they're right.", "quantities": [{"quantity": "the residual resistivity, in µΩ·cm", "methods_and_checks": ["The Kubo–Greenwood formula on plane-wave DFT in VASP, with our own extrapolation from an added scattering rate η to none, in three random supercells of about 200 sites, with their atoms at rest after relaxations by a learned potential and then PBEsol. The cells' scatter leaves a value unsure by several per cent or more, in all the methods alike, so close members' order is unsure. We didn't calculate whether a crystal would hold so much disorder. We compared about 680 of our results with about 3 defects for each 100 sites, in PBEsol, with the dilute limit by another method and program, which they needn't match exactly. In hosts with ample carriers, about 530 defects with no spin gave a median of 0.99 times that limit, with four fifths between 0.78 and 1.22 times, and all between 0.3 and 2.5. Another 70 weak scatterers, whose limit is under 5 µΩ·cm, gave 0.8 to 2.3 times, and 34 that were run with spin 0.2 to 1.9. In semimetals and other hosts with few carriers, 46 gave 0.1 to 3.3 times. That leaves out the cases that we call unresolved and ten whose guests lay in another place, and no larger amount was compared. The functionals share these errors, so their spread is no bound on them. This method narrowly passed its lab check on crystals. r²SCAN (or PBEsol, for three with moments) was off by a factor of 1.32 on average, where our limit for passing is 1.35, against the measured residual resistivities of 21 crystals with 2 to 26% of vacancies or solutes. It gave 0.6 to 1.3 times the measured value, but 3.5 times for one nitride whose perfect crystal is unstable. It put in the right order all ten pairs that differ only in amount, and whose measured values differ by over 20%. None had interstitials or exchanged atoms, and none was of NiAl, TiN, Ru, Mo, Rh or Ir."], "members": [{"member": "TaC (rock salt), with 12.0 for each 100 of all its sites, which is 24% of its C sites", "note": "Spin–orbit coupling, which these values lack, could matter for so weak a scatterer, as the cells have 5d atoms. We haven't sized it here, but in our other runs it raised some such defects' resistivities in other hosts by half or more.", "r²SCAN": 8.1, "PBEsol": 9.1, "LDA": 9.2}, {"member": "WC (WC type), with 11.8 for each 100 of all its sites, which is 24% of its C sites", "note": "In r²SCAN, PBEsol and LDA a higher range of η moves the value by over 20%.", "r²SCAN": 30.5, "PBEsol": 29.9, "LDA": 29.1}], "agreement": {"margin": 2.0, "all methods": {"on_each_member's_sign": {"agree": 2, "disagree": 0}, "on_each_pair's_order": {"agree": 1, "disagree": 0}}, "PBEsol against r²SCAN": {"on_each_member's_sign": {"agree": 2, "disagree": 0}, "on_each_pair's_order": {"agree": 1, "disagree": 0}, "mean_difference": 0.2, "mean_absolute_difference_as_percent_of_the_mean_size": 4.1, "mean_absolute_difference_in_changes_between_members_as_percent_of_their_mean_size": 7.1}, "LDA against r²SCAN": {"on_each_member's_sign": {"agree": 2, "disagree": 0}, "on_each_pair's_order": {"agree": 1, "disagree": 0}, "mean_difference": -0.15, "mean_absolute_difference_as_percent_of_the_mean_size": 6.5, "mean_absolute_difference_in_changes_between_members_as_percent_of_their_mean_size": 11.2}}}]}